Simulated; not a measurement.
{"material": "amorphous Zn₇₉Ga₂₁ oxide", "family": "amorphous oxide semiconductors", "design": {"base": "Zn", "second": "Ga", "second_percent": 21, "third": null, "third_percent": 0, "fourth": null, "fourth_percent": 0}, "nominal_atomic_percent": {"Ga": 9.98, "O": 52.49, "Zn": 37.53}, "method": "One cell of this glass, which learned potentials quenched from the melt and DFT then relaxed. One cell's values scatter about the glass's. Springs kept the hot anions from pairing. So fast a quench leaves more disorder than a real glass has, and the composition may really crystallise or unmix. VASP then calculated the cells in r²SCAN+rVV10 at one k-point, without spin. A cell counts as relaxed if no force is over 0.15 eV/Å. A learned potential proposes how the ions follow a strain or a field, and directions in which it slides are pinned. That can leave one cell's modulus a fifth too high. The moduli are Voigt's averages, an upper bound. Neighbours are counted within 1.32 times the cation's usual distance to its three nearest anions, and their means are over the cations. The mean bond length averages each kind of bond's median. The formation energy is from the elements' crystals and molecules, whose runs had their own cutoff and k-meshes, with no correction. The electrons' responses are plain r²SCAN's. ε∞ is from our DFT code, by perturbation theory on a 3×3×3 mesh, with the cells as VASP had relaxed them. The ions' part of κ is VASP's, with Born charges from a finite field at one k-point. The spectrum is VASP's, of independent electrons on a 3×3×3 mesh, with the empty bands raised by HSE06's shift. Tauc's line is fitted where α is 30,000 to 200,000 per cm, and no gap is given where it ends well below the cells' lowest transitions. The index is at 633 nm, from our DFT code's ε∞, with that spectrum's dispersion.", "check_against_measurements": {"summary": "Against measurements on dense films and bulk glasses of oxides and oxynitrides, this method's mean error, and its root-mean-square error in a change, were: density 1% low and 5% (45 cases); Young's modulus 18% low and 21% (29 cases); index 1% high and 3% (34 cases); dielectric constant κ 3% low and 37% (76 cases); Tauc gap 13% low and 23% (31 cases, and 1 with no value). Over amorphous materials of all sorts, they were 1% high and 2% for 50 bond lengths, and 1% high and 13% for 53 coordination numbers. No formation energy or thermal conductivity was compared. Those cases had ε∞ from VASP's finite field at one k-point, so the index and κ with our DFT code's ε∞ haven't been compared with measurements.", "properties": {"density": {"bar": "met", "least_change_taken_as_resolved": "12%"}, "Young's modulus": {"bar": "missed, with an error in a change of 21% (23% among films), against a bar of 11% and 64% for predicting no change", "least_change_taken_as_resolved": "26%"}, "refractive index": {"bar": "missed, with an error in a change of 4.1% among films, against a bar of 3.5% and 19% for predicting no change", "least_change_taken_as_resolved": "7%"}, "dielectric constant κ": {"bar": "missed, with an error in a change of 37% (45% among films), against a bar of 15% and 90% for predicting no change", "least_change_taken_as_resolved": "57%"}, "mean bond length": {"bar": "missed, with an error in a change of 2.7% among films, against a bar of 2% and 22% for predicting no change", "least_change_taken_as_resolved": "4%"}, "mean coordination number": {"bar": "missed, with an error in a change of 13% (15% among films), against a bar of 10% and 69% for predicting no change", "least_change_taken_as_resolved": "17%"}}}, "atoms_in_the_cell": {"Ga": 10, "O": 52, "Zn": 37}, "density_g_per_cm3": 5.493, "youngs_modulus_gpa": 94.727, "mean_coordination": 4.191, "mean_bond_length_angstrom": 1.955, "formation_energy_ev_per_atom": -1.653, "static_dielectric_constant": 12.718, "refractive_index": 2.093, "bulk_modulus_gpa": 98.637, "shear_modulus_gpa": 35.347, "electronic_dielectric_constant": 4.121, "hse06_gap_between_levels_at_gamma_ev": 2.358, "failures": [], "structure_from_the_learned_potential": {"cubic_cell_side_angstrom": 10.655, "positions_angstrom": {"Ga": [[3.948, 6.906, 5.226], [0.583, 7.823, 4.876], [1.005, 5.788, 2.618], [5.166, 9.013, 6.843], [5.065, 7.52, 9.548], [5.064, 4.439, 0.378], [8.107, 9.942, 2.323], [9.237, 4.211, 1.236], [9.794, 3.283, 9.159], [3.509, 4.645, 3.108]], "O": [[0.73, 6.23, 8.581], [1.077, 1.817, 1.713], [3.509, 1.556, 7.965], [6.966, 9.026, 6.084], [6.786, 8.103, 9.264], [3.447, 0.176, 0.181], [7.067, 10.418, 0.827], [4.161, 5.142, 4.769], [10.313, 9.274, 5.7], [6.695, 2.844, 3.66], [3.998, 9.902, 5.775], [2.189, 7.164, 5.839], [5.876, 5.859, 10.242], [0.968, 3.166, 9.498], [8.779, 4.488, 10.148], [5.008, 2.28, 5.9], [0.519, 1.086, 6.925], [4.497, 0.265, 2.687], [3.353, 6.789, 9.149], [6.285, 1.18, 8.982], [1.604, 4.534, 3.889], [8.103, 0.341, 3.792], [0.375, 4.712, 1.302], [5.47, 4.376, 7.691], [1.668, 9.164, 3.847], [4.474, 9.18, 8.535], [8.482, 5.223, 2.577], [7.289, 5.821, 4.965], [5.8, 2.802, 0.701], [3.478, 2.972, 2.414], [8.149, 6.335, 7.752], [9.65, 3.773, 7.415], [2.327, 4.105, 7.082], [1.451, 8.12, 0.595], [10.424, 6.164, 5.55], [1.193, 8.997, 8.697], [5.207, 5.181, 2.209], [10.616, 7.232, 3.099], [8.813, 2.431, 1.497], [3.218, 4.536, 10.633], [9.843, 3.154, 4.419], [4.795, 7.9, 3.897], [8.901, 9.654, 8.495], [9.797, 9.999, 1.507], [8.172, 1.205, 6.378], [5.108, 7.152, 6.624], [4.568, 8.162, 0.65], [2.775, 6.233, 2.309], [2.141, 1.344, 4.537], [9.128, 1.607, 9.681], [9.038, 7.421, 0.124], [7.593, 8.255, 2.874]], "Zn": [[7.732, 6.147, 9.723], [2.149, 7.547, 7.816], [10.634, 10.099, 7.769], [6.577, 5.619, 6.829], [2.852, 1.081, 1.948], [5.407, 2.524, 7.957], [2.289, 4.936, 8.893], [0.115, 7.521, 9.912], [4.957, 7.098, 2.148], [0.999, 0.002, 5.153], [7.887, 8.216, 7.641], [6.777, 7.709, 4.565], [9.137, 5.086, 4.538], [1.428, 5.104, 5.763], [3.664, 9.631, 3.903], [5.108, 9.995, 1.061], [4.457, 0.369, 9.154], [8.838, 7.074, 2.015], [10.139, 1.134, 0.775], [8.011, 0.72, 8.259], [2.355, 9.485, 10.125], [0.681, 8.967, 2.149], [8.534, 2.184, 3.363], [7.287, 1.771, 0.079], [1.75, 2.286, 7.934], [1.785, 3.37, 0.655], [2.831, 6.699, 0.397], [8.087, 9.127, 10.29], [4.138, 4.007, 6.334], [6.715, 1.872, 5.34], [9.817, 2.319, 6.202], [9.915, 5.7, 7.455], [5.285, 2.154, 2.508], [3.494, 1.108, 5.986], [6.633, 4.768, 3.447], [8.514, 10.117, 5.459], [1.044, 2.65, 3.614]]}}, "structure_relaxed_by_dft": {"cubic_cell_side_angstrom": 10.607, "positions_angstrom": {"Ga": [[3.943, 6.866, 5.188], [0.584, 7.772, 4.851], [0.956, 5.742, 2.601], [5.124, 8.991, 6.861], [5.046, 7.526, 9.513], [5.057, 4.449, 0.361], [7.95, 9.85, 2.297], [9.17, 4.138, 1.251], [9.762, 3.239, 9.13], [3.51, 4.7, 3.054]], "O": [[0.746, 6.211, 8.559], [1.046, 1.76, 1.733], [3.499, 1.555, 7.914], [6.925, 9.001, 6.062], [6.729, 8.146, 9.131], [3.391, 0.261, 0.231], [6.988, 10.374, 0.785], [4.195, 5.101, 4.736], [10.269, 9.235, 5.652], [6.662, 2.81, 3.632], [3.948, 9.845, 5.757], [2.186, 7.119, 5.816], [5.901, 5.898, 10.234], [0.971, 3.109, 9.488], [8.699, 4.412, 10.11], [5.0, 2.261, 5.878], [0.575, 1.088, 6.811], [4.526, 0.269, 2.734], [3.335, 6.779, 9.18], [6.268, 1.156, 8.93], [1.585, 4.527, 3.902], [7.921, 0.271, 3.793], [0.359, 4.61, 1.317], [5.412, 4.369, 7.701], [1.685, 9.107, 3.825], [4.373, 9.178, 8.536], [8.413, 5.185, 2.571], [7.248, 5.796, 4.969], [5.8, 2.806, 0.667], [3.46, 3.002, 2.387], [8.125, 6.284, 7.722], [9.605, 3.742, 7.386], [2.318, 4.101, 7.086], [1.437, 8.198, 0.578], [10.357, 6.136, 5.528], [1.203, 8.988, 8.615], [5.214, 5.223, 2.182], [10.517, 7.209, 3.073], [8.746, 2.353, 1.487], [3.231, 4.472, 10.585], [9.765, 3.126, 4.378], [4.809, 7.832, 3.857], [8.905, 9.584, 8.427], [9.676, 9.92, 1.564], [8.144, 1.192, 6.335], [5.064, 7.124, 6.632], [4.603, 8.138, 0.696], [2.699, 6.247, 2.317], [2.166, 1.341, 4.402], [9.114, 1.54, 9.626], [8.99, 7.4, 0.086], [7.349, 8.104, 2.72]], "Zn": [[7.736, 6.105, 9.672], [2.185, 7.523, 7.791], [0.0, 10.08, 7.676], [6.529, 5.591, 6.832], [2.799, 1.074, 2.204], [5.428, 2.516, 7.911], [2.314, 4.94, 8.911], [0.133, 7.548, 9.843], [5.473, 7.166, 2.086], [1.042, 10.598, 5.083], [7.899, 8.156, 7.566], [6.726, 7.674, 4.599], [9.076, 5.062, 4.518], [1.416, 5.081, 5.765], [3.705, 9.509, 3.871], [5.021, 10.009, 1.046], [4.428, 0.424, 9.166], [8.803, 7.015, 1.969], [10.096, 1.075, 0.769], [7.978, 0.68, 8.201], [2.316, 9.562, 10.038], [0.66, 8.949, 2.154], [8.478, 2.103, 3.348], [7.278, 1.77, 0.057], [1.752, 2.292, 7.913], [1.844, 3.287, 0.676], [2.906, 6.864, 0.512], [8.031, 9.103, 10.204], [4.109, 3.98, 6.302], [6.652, 1.733, 5.247], [9.779, 2.31, 6.158], [9.901, 5.664, 7.437], [5.264, 2.158, 2.448], [3.466, 1.108, 5.94], [6.554, 4.719, 3.488], [8.501, 10.062, 5.452], [0.983, 2.679, 3.578]]}}, "run_times": ["r²SCAN response to a field in our DFT code, 4 runs (99 to 101 atoms): 25 to 32 s each on one H100."]}